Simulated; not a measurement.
{"formula": "Rb8Au5Br", "space_group": "I-4", "property": "plasma frequency and Fermi velocity", "method": {"name": "r²SCAN", "program": "The DFT code and BoltzTraP2 26.3.1", "known_error": "In our tests on 28 metals, its plasma frequencies missed the measured ones by 13% in the median and were mostly too high, most of all in the magnets Fe and FeSn, at 1.7 and 2.6 times the measured."}, "notes": ["BoltzTraP2 interpolated the bands from 1026 irreducible k-points. The sums over the Fermi surface are at 300 K, without spin–orbit coupling. The plasma frequency is Drude's, unscreened. All electrons are taken to have one mean free path λ, which isn't calculated. Correlations that make electrons heavier are left out."], "values": {"plasma_frequency_eV": 1.02, "rms_fermi_velocity_1e5_m_per_s": 1.63, "resistivity_times_mean_free_path_1e-16_ohm_m2": 84.9, "lowest_plasma_frequency_eV": 0.81, "highest_plasma_frequency_eV": 1.1, "resistivity_times_mean_free_path_along_best_axis_1e-16_ohm_m2": 74.2, "resistivity_times_mean_free_path_along_worst_axis_1e-16_ohm_m2": 119}, "structure": {"cell": {"a": 10.363, "c": 10.33}, "sites": [["Rb", "8g", 0.0735, 0.1753, 0.2987], ["Rb", "8g", 0.0753, 0.3248, 0.9475], ["Au", "2a", 0, 0, 0], ["Au", "8g", 0.127, 0.2499, 0.622], ["Br", "2c", 0, 0.5, 0.25]], "relaxed_in": "r²SCAN", "starting_structure": "a calculated one from the Alexandria database"}, "ground_state": {"method": "r²SCAN", "program": "dft", "energy_above_hull_meV_per_atom": 36, "magnetic_order": "none"}, "notes_on_the_results": {"notes": ["The plasma frequency is 1.10 eV in the ab plane and 0.81 along c, with a root mean square of 1.02. On their own k-mesh, these sums have 0.59 states per eV and atom at the Fermi level.", "The resistivity times λ is 74.2 × 10⁻¹⁶ Ω m² in the ab plane and 119 along c, with a harmonic mean of 84.9.", "The remaining notes are on the crystal's structure and ground state.", "The ground state's Fermi level lies about 0.2 eV above a gap of about 2.9 eV, with 2 electrons between them for every 14 atoms."]}, "run_times": {"this_property": ["r²SCAN single point with band energies, 9 runs (14 atoms, 96 k-points): from 15 s (bands at 32 k-points) to 2.1 min (bands at 320 k-points) on 16 vCPUs, summing to 11 min.", "BoltzTraP2, band interpolation and Boltzmann transport, 5 runs (14 atoms, 4 bands): from 2 s (32 irreducible k-points) to 7 s (1,026 irreducible k-points) on 4 vCPUs (AMD EPYC), summing to 15 s.", "Together these used 2.9 vCPU-hours."]}}